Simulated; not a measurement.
{"formula": "K2RuONI5", "space_group": "Pnma", "property": "barrier to an ion's migration", "of": {"ion": "I", "charge": -1, "mechanism": "vacancy", "path": "the easiest that leads in all three directions"}, "method": {"name": "r²SCAN+rVV10 in a supercell, on paths from nudged elastic bands in the learned potential PET-MAD", "program": "The DFT code, with UPET 0.3.1 and ASE 3.30 for the paths", "known_error": "For halide vacancies in seven simple salts in our tests, plain r²SCAN missed measured barriers by about 0.15 eV on average, and made the fluorides' too low."}, "notes": ["The barrier is the least energy, above the lowest form of one isolated vacancy, at which the hops that were found join into one network in three directions. The energy to make the vacancy, its binding to other defects, and zero-point motion are left out.", "The supercell has 80 atoms and repeats every 13.9 Å, with the crystal's lattice held. The vacancy is made by removing I⁻, against a uniform background charge, so no polaron goes with it.", "The potential's own figures come from structures that the learned potential PET-MAD relaxed and DFT didn't. The potential was trained on r²SCAN, and has no notion of charge.", "An element's sites are numbered in the order in which the structure lists them.", "The search follows a limited number of forms and hops, and can miss a lower path.", "Fixed settings of the search for hops, unless a run says otherwise: BFGS relaxes the defect's forms to 0.015 eV/Å or for 150 steps, whichever comes first. Each hop is first relaxed halfway along, in up to 5 of the roomiest ways past the atoms in between. Only hops that may bear on a barrier, and a few more, get a band, by one of those ways. Another way gets one only if its middle lies below that band's top, so a lower way can be missed. A band starts with 5 to 9 images between its ends, and has springs of 1 eV/Å² and the improved tangent. FIRE moves it to 0.3 eV/Å or for 25 steps, and then, with its top image climbing and looser limits for the others, to 0.04 eV/Å or for 80 steps. A band that passes a resting place is split there. A top image that hasn't settled is then moved on its own, by BFGS. A hop is given up if its ends relax to other places, if over 0.12 eV/Å is left on its top image, or if an atom jumps over 2.2 Å between images. In a larger cell BFGS relaxes each form and saddle to 0.01 eV/Å or for 110 steps, with a saddle kept from moving along its unstable mode, or along its band if none is found. It counts as lost there if its fastest atom's distance to one of its 4 nearest neighbours changes by over 0.3 Å. Any band still running 120 minutes into the search is stopped, and so is any relaxation at 180 minutes.", "Fixed settings of the denser bands in PET-MAD: up to 12 hops that still have no saddle, and may decide the easiest path or the barrier that was asked for, get such bands from two starts, and keep the lower. Those have 7 to 35 images between their ends, whatever number the run has set, and springs of 5 eV/Å². FIRE moves them whole for up to 250 steps, and only then do their top images climb, by BFGS. They are given up 220 minutes into the search, and in this potential the search's other two limits on time are 180 minutes longer than usual.", "Fixed settings of DFT's correction of a hop: it takes up to 10 quasi-Newton steps, which start from the potential's force constants and move no atom over 0.2 Å. They end once the next is predicted to change the energy by under 0.02 eV, or 0.06 after the last that is allowed, and that change is added. A saddle whose first forces reach 0.15 eV/Å (rms) is also tested by a step off it, if any step is left.", "The values leave out spin–orbit coupling.", "The remaining notes are on the crystal's structure and ground state.", "The gap of a halide in r²SCAN+rVV10 is typically 25 to 35% too narrow, by our tests.", "With spin–orbit coupling a gap in r²SCAN+rVV10 is usually too narrow, so it needn't be nearer the real one than the gap without."], "caution": "Some of these results are doubtful; see the notes after them.", "structure": {"cell": {"a": 14.663, "b": 11.529, "c": 7.714}, "sites": [["K", "8d", 0.1415, 0.0006, 0.1537], ["Ru", "4c", 0.1081, 0.25, 0.6816], ["O", "4c", 0.4673, 0.25, 0.0757], ["N", "4c", 0.0195, 0.25, 0.535], ["I", "4c", 0.0017, 0.25, 0.9735], ["I", "4c", 0.2218, 0.25, 0.4001], ["I", "4c", 0.261, 0.25, 0.8877], ["I", "8d", 0.1104, 0.0129, 0.6879]], "relaxed_in": "r²SCAN+rVV10", "starting_structure": "a calculated one from the Materials Project"}, "values": {"barrier_in_all_three_directions_eV": 0.99, "hops_calculated_in_DFT": [{"between": "I3 and I1", "length_Å": 4.5, "direction": "in the ac plane", "saddle_above_the_lowest_form_eV": 0.99}, {"between": "I2 and I1", "length_Å": 4.22, "direction": "along ⟨201⟩", "saddle_above_the_lowest_form_eV": 1.08}], "energy_above_the_lowest_form_eV": {"I3": 0.0, "I4": 0.13, "I2": 0.13, "I1": 0.2}, "neighbours_of_the_moving_ion": {"at_the_limiting_saddle": "1 N at 3.22 Å and 2 Ru at 3.41 to 3.46 Å", "nearest_other_atom_there": "K at 3.44 Å", "nearest_N_there_had_they_not_moved": "2.91 Å", "nearest_N_when_it_is_on_its_lattice_site": "1 at 3.39 Å"}, "by_the_learned_potential_alone": {"barrier_in_all_three_directions_without_size_correction_eV": 0.97, "energies_along_the_limiting_hop_without_size_correction_eV": [0.0, 0.13, 0.3, 0.42, 0.51, 0.61, 0.83, 0.97, 0.52, 0.34, 0.2], "limiting_hop_bows_by_Å": 0.2}}, "ground_state": {"method": "r²SCAN+rVV10", "program": "dft", "energy_above_hull_meV_per_atom": 59, "magnetic_order": "none"}, "notes_on_the_results": {"notes": ["As the potential relaxes it in this supercell, without DFT, the vacancy is lowest at I3. It is 0.12 eV higher at I2, 0.16 eV higher at I4 and 0.19 eV higher at I1.", "The path also needs 3 other kinds of hop, with lower saddles, which this calculation left to the potential.", "The barrier isn't corrected for the strain between the defect and its periodic copies, which is often worth 0.1 eV. The potential's correction, from a cell of 320 atoms (21.3 Å), wasn't applied, since not every form and saddle could be followed into that cell.", "On the potential's vacancy and saddle, r²SCAN+rVV10 found forces of 0.39 eV/Å (rms). Relaxing them in r²SCAN+rVV10 moved atoms by up to 0.20 Å. That took 2 steps for the vacancy and 2 steps for the saddle.", "Of 23 candidate hops, the potential has a finished band for 13. With no correction for the cell's size, it has the limiting hop's top at 0.97 eV. The lowest hops that this calculation left to the potential are one from I4 to I1, of 3.86 Å, with its top at 0.45 eV; one from I4 to I2, of 3.88 Å, at 0.47 eV; one from I3 to I1, of 3.86 Å in the ac plane, at 0.53 eV. Those with no finished band include one from I3 to I2, of 3.80 Å in the ac plane, whose roughly relaxed middle lies at 0.17 eV.", "No barrier is given for the easiest path, since one candidate hop's saddle wasn't reached or wasn't sought, and the learned potential's rough energy halfway along it, 0.48 eV in this supercell, leaves open that this hop gives a lower path, once 0.05 eV is allowed for that energy's error.", "To the potential this lattice is squeezed, with a mean pressure of 0.5 GPa, which can shift its own values.", "In the supercell the potential has 0.72 eV for the saddle that limits its own easiest path, and on the same structures, with no atom moved, a second potential, PET-OMat, has 0.56 eV.", "The remaining notes are on the crystal's structure and ground state.", "The ground state's band edges weren't searched for again with spin–orbit coupling, so its gap with that may be too wide."]}, "run_times": {"this_property": ["The learned potential PET-MAD, relaxations and nudged elastic bands for a vacancy's hops, then single points of the smaller cell in PET-OMat (79 atoms, at least 13 paths, minima and saddles relaxed again with 319 atoms): 88 min on 16 vCPUs (Intel Xeon).", "The learned potential PET-MAD, finite-difference Hessian to precondition DFT's steps, 6 runs (79 atoms): 45 to 61 s each on 4 vCPUs, summing to 5.4 min.", "r²SCAN+rVV10 single point, 16 runs (79 atoms, 1 k-point, charged cell): 15 to 53 s each on 16 vCPUs, summing to 8.1 min.", "Together these used 26 vCPU-hours."]}}